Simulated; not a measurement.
{"formula": "Tl2SrHgBr6", "space_group": "R3", "property": "electric field gradients and quadrupole couplings", "method": {"name": "r²SCAN+rVV10", "program": "dft", "known_error": "These runs use's own PAW data, which differ from the ground state's."}, "notes": ["The gradients are for atoms at rest. Vzz is the tensor's principal value of largest size. A coupling is the size of eQVzz/h, for the isotope's tabulated quadrupole moment Q (Stone, IAEA, INDC(NDS)-0833, 2021). A site's number counts its element's sites in the structure's order.", "Spin–orbit coupling is left out, which can move the gradients at and beside Tl and Hg. In our tests it moved some heavy elements' by next to nothing, and Bi's in Bi₂Se₃ by over half.", "We haven't compared a gradient at Tl1, Tl2 and Hg with measurement, so the known error doesn't cover it.", "The remaining notes are on the crystal's structure and ground state.", "Without spin–orbit coupling, the gap in r²SCAN+rVV10 of a halide of Tl or Pb is typically about 10% too narrow."], "structure": {"cell": {"a": 7.984, "c": 18.935}, "sites": [["Tl", "3a", 0, 0, 0], ["Tl", "3a", 0, 0, 0.4971], ["Sr", "3a", 0, 0, 0.7252], ["Hg", "3a", 0, 0, 0.2254], ["Br", "9b", 0.072, 0.3328, 0.2957], ["Br", "9b", 0.0829, 0.7192, 0.7985]], "relaxed_in": "r²SCAN+rVV10", "starting_structure": "a calculated one from the Alexandria database"}, "values": {"sites": {"Tl1": {"Vzz_1e21_V_per_m2": 3.17, "asymmetry": 0.0}, "Tl2": {"Vzz_1e21_V_per_m2": 7.55, "asymmetry": 0.0}, "Sr": {"Vzz_1e21_V_per_m2": 2.12, "asymmetry": 0.0, "isotope": "87Sr", "quadrupole_coupling_size_MHz": 15.6, "highest_NQR_line_MHz": 2.61}, "Hg": {"Vzz_1e21_V_per_m2": 3.51, "asymmetry": 0.0, "Vzz_axis": "along c", "isotope": "201Hg", "quadrupole_coupling_size_MHz": 32.8, "highest_NQR_line_MHz": 16.4}, "Br1": {"Vzz_1e21_V_per_m2": 20.6, "asymmetry": 0.18, "isotope": "79Br", "quadrupole_coupling_size_MHz": 154, "highest_NQR_line_MHz": 77.2}, "Br2": {"Vzz_1e21_V_per_m2": 13.8, "asymmetry": 0.2, "isotope": "79Br", "quadrupole_coupling_size_MHz": 103, "highest_NQR_line_MHz": 51.9}}}, "ground_state": {"method": "r²SCAN+rVV10", "program": "dft", "energy_above_hull_meV_per_atom": 80, "magnetic_order": "none"}, "run_times": {"this_property": ["r²SCAN+rVV10 single point with electric field gradients (10 atoms, 5×5×5 k-mesh): 21 s on 4 vCPUs (Intel Xeon)."]}}